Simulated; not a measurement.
{"formula": "TlCuGaF6", "space_group": "C2", "property": "orbital make-up of the electronic states", "method": {"name": "r²SCAN+U (U = 3 eV on Cu), with Löwdin's projections of the states", "program": "our DFT code", "known_error": "In our tests on eleven compounds of Cr to Ni, VASP's U, which acts on other orbitals than our DFT code's, gave the d states 1 to 9 points more of the valence edge, in one made the lowest empty state another band's, and moved the d states' centre up by up to 0.4 eV and the anion's p down by up to 0.6 in the five where those were compared, while another choice of orbitals often changes a share by 10 to 60% of itself."}, "notes": ["Our DFT code projects the states on free atoms' orbitals, made orthogonal by Löwdin's method, and our own script averages over energy, so counts and shares are approximate.", "A shell's centre is the mean energy of the middle 80% of its filled states, over all its element's atoms, and its marks are the means around their 10% and 90% points. Its count includes its share of the bonds, so a formally empty shell has one too.", "What a shell has below the lowest energy that is counted, as in the 2s bands of N, O and F, is left out, so its count can be short.", "Energies are from the valence-band top, and states are counted down to −12 eV, or −17 for Tl 6s and Ga 4s. A shell may have gaps between its marks, so its centre is a mean and needn't be a level. Weight in a distant band can pull a mark far out, and the centre too.", "The U lowers the filled states of the shell that it acts on and raises the empty ones, so these figures depend on its size.", "The shares of the highest filled and the lowest empty state are means over any states that are degenerate with them. Those within 0.3 eV can differ, since a flatter band nearby can outweigh that state.", "The rest of the states lies in shells that aren't named, such as most elements' outer s, or in no orbital, as between the atoms. Most metals' empty p shells aren't projected on, so their neighbours' counts and shares take in part of that weight.", "These states are calculated without spin–orbit coupling, which would split Tl 6p.", "The remaining notes are on the crystal's structure and ground state.", "In our tests on five chlorides and bromides, the gap in r²SCAN with a U was up to 1.5 eV too narrow. We have tested no fluoride, whose gap may be several eV too narrow.", "r²SCAN+U can choose the wrong magnetic order, or give one to a crystal that really has none.", "Where Cu is beyond divalent, the gap and the moments can be false: r²SCAN with a U gave both to LaCuO₃, whose films are paramagnetic metals (Wang et al., arXiv:2504.07369, 2025)."], "caution": "The crystal's structure or ground state is in some doubt; see the notes after the results.", "values": {"filled_shells": {"Tl 6s": {"electrons_per_atom": 1.9, "centre_eV": -1.39, "lower_mark_eV": -4.3, "upper_mark_eV": -0.2}, "Tl 6p": {"electrons_per_atom": 0.3, "centre_eV": -3.17, "lower_mark_eV": -5.1, "upper_mark_eV": -1.6}, "Cu 3d": {"electrons_per_atom": 9.1, "centre_eV": -3.08, "lower_mark_eV": -5.5, "upper_mark_eV": -1.1}, "Ga 4s": {"electrons_per_atom": 0.4, "centre_eV": -6.34, "lower_mark_eV": -6.6, "upper_mark_eV": -4.6}, "Ga 4p": {"electrons_per_atom": 0.6, "centre_eV": -4.3, "lower_mark_eV": -5.3, "upper_mark_eV": -2.1}, "F 2p": {"electrons_per_atom": 5.6, "centre_eV": -3.18, "lower_mark_eV": -5.3, "upper_mark_eV": -1.7}}, "shares_within_0.3_eV_of_the_valence_band_top_percent": {"Tl 6s": 41, "F 2p": 39, "Cu 3d": 18, "Ga 4p": 1, "the rest": 1}, "shares_within_0.3_eV_of_the_conduction_band_bottom_percent": {"Cu 3d": 79, "F 2p": 17, "the rest": 2}, "shares_of_the_highest_filled_state_percent": {"Tl 6s": 44, "F 2p": 39, "Cu 3d": 15, "the rest": 1}, "shares_of_the_lowest_empty_state_percent": {"Cu 3d": 80, "F 2p": 16, "Ga 4p": 1, "the rest": 3}, "other_spins_edge_below_the_valence_band_top_eV": 0.01, "other_spins_edge_above_the_conduction_band_bottom_eV": 2.43, "top_and_bottom_have_opposite_spins": false}, "structure": {"cell": {"a": 5.4, "b": 8.862, "c": 6.056, "beta": 91.6}, "sites": [["Tl", "2a", 0, 0, 0], ["Cu", "2b", 0, 0.672, 0.5], ["Ga", "2b", 0, 0.3351, 0.5], ["F", "4c", 0.1175, 0.5031, 0.6764], ["F", "4c", 0.1569, 0.2012, 0.6943], ["F", "4c", 0.1971, 0.8222, 0.6594]], "relaxed_in": "r²SCAN+U (U = 3 eV on Cu)", "starting_structure": "a calculated one from the Alexandria database"}, "ground_state": {"method": "r²SCAN+U", "program": "our DFT code", "energy_above_hull_meV_per_atom": 26, "magnetic_order": "ferromagnetic", "kind_of_order_is_decided_in_this_method": false}, "notes_on_the_results": {"notes": ["The remaining notes are on the crystal's structure and ground state.", "The magnetic order is undecided, since the lowest states are too close to rank with confidence.", "The electrons with a U may settle in several states, and this is the lowest that a search found in this cell."]}, "run_times": {"this_property": ["Our DFT code, r²SCAN+U single point with density of states (9 atoms, 144 k-points, 1,296-point k-mesh for the density of states, spin-polarised): 79 s on 16 vCPUs (Intel Xeon)."]}}